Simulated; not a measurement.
{"formula": "Sr2ZrO4", "space_group": "Pbam", "property": "point defect", "of": {"defect": "Tb on Sr's site"}, "method": {"name": "r²SCAN supercell at one k-point, searched from several starting structures in PBEsol, corrected for its size, and set against HSE06's band edges, with the 4f electrons of Tb held in the core, as many as Tb³⁺ has", "program": "VASP 6.6.1, with our DFT code for the band edges and the permittivity, and pydefect 0.10.1 for the correction", "known_error": "This sort of defect wasn't checked systematically, but donors' levels deeper than 0.1 eV were 0.4 eV from measured ones on average, and anion vacancies' 0.6 eV; any level at which the 4f shell of Tb gains or loses an electron is missing, and so is any charge that needs one; formation energies were 0.5 eV off for Schottky and Frenkel pairs, nearly all in halides, and a like calculation of neutral oxygen vacancies was 0.8 eV off."}, "notes": ["Charges from +1 to −1 were calculated, in a supercell of 84 atoms whose images lie 11.8 Å apart. There, at one mean-value k-point, away from Γ, VASP relaxed ten defect structures with PBEsol, and then, with r²SCAN, the best at each charge that the defect held. A relaxation stops, often at its first step in the second functional, once it is predicted to gain under 4 meV more in the first or 8 meV in the second, and that gain is counted. One that runs out of steps may have up to 50 meV left. The size correction (after Kumagai and Oba) uses a static permittivity of 12 to 50 by axis.", "The remaining notes are on the crystal's structure and ground state.", "The gap in r²SCAN is typically 20 to 30% too narrow, by our tests."], "caution": "Some of these results are doubtful; see the notes after them.", "structure": {"cell": {"a": 6.052, "b": 10.252, "c": 3.381}, "sites": [["Sr", "4g", 0.0669, 0.3204, 0], ["Zr", "2b", 0, 0, 0.5], ["O", "4g", 0.2146, 0.0458, 0], ["O", "4h", 0.1322, 0.8139, 0.5]], "relaxed_in": "r²SCAN", "starting_structure": "a calculated one from the Open Quantum Materials Database"}, "values": {"host_band_gap_eV": 5.11, "stable_charges": [1, 0], "further_charges_may_be_stable": true, "transition_levels": [{"charges": "+1/0", "above_valence_band_eV": 4.61, "below_conduction_band_eV": 0.5, "kind": "electron localised at the defect"}], "formation_energy_with_fermi_level_at_valence_band_top_eV": {"+1": -4.02, "0": 0.59}, "formation_energy_with_fermi_level_in_mid_gap_eV": -1.46, "growth_for_these_energies": {"favours_the_defect": "most", "chemical_potentials_from_elements_at_0_K_eV": {"Tb": -0.77, "Sr": 0.0}, "in_equilibrium_with": ["the phases into which the crystal would decompose, in its place", "elemental Sr", "solid SrO from the Materials Project", "solid SrTb₂O₄ from the Materials Project"]}, "unpaired_electrons_outside_4f_shells": {"+1": 0, "0": 1}, "capture_of_a_carrier": {"charge_before": 0, "captures": "hole", "zero_phonon_line_eV": 4.61, "relaxation_energy_eV": 1.05, "mean_phonon_energy_meV": 58, "huang_rhys_factor": 18.2, "classical_barrier_to_nonradiative_capture_eV": 3.02, "emission_peak_if_radiative_eV": 3.56, "emission_width_at_300_K_eV": 0.65}}, "ground_state": {"method": "r²SCAN", "program": "our DFT code", "energy_above_hull_meV_per_atom": 30, "magnetic_order": "none"}, "notes_on_the_results": {"notes": ["Aligned by the mean electrostatic potential, HSE06's valence-band top lies 0.75 eV below r²SCAN's, and its conduction-band bottom 0.30 eV above r²SCAN's, whose gap is 4.06 eV with the supercell's settings. Unless it is said below, a deep level stays put while those edges move, so its depth changes by that edge's shift.", "At the level (+1/0) the electron is localised on a single Zr (one with 6 O neighbours). Its energy is taken from the orbital that it fills, in the distorted cell with that orbital empty, since r²SCAN would spread it out, and moves with the conduction-band bottom from r²SCAN to HSE06. It isn't known whether the defect can turn negative, since no starting structure put a second electron into the first one's distortion.", "At a charge of +1, it has 7 O at 2.31 to 2.89 Å, where Sr had 7 O at 2.49 to 2.95 Å. At a charge of 0 the defect has the localised electron. 67% of its orbital is on one Zr, with 6% on another Zr nearby. The first Zr's 6 bonds to O, of 2.06 to 2.30 Å, lengthen by between 0.00 and 0.16 Å.", "The competing phases have Tb only as trivalent, so a real phase with another valence could raise the defect's least cost. These energies put the crystal 30 meV per atom above its competing phases of other formulas, which is within the functional's error, so it is taken as level with them, which narrows the chemical potentials' range or fixes them.", "At a charge of 0 the defect can capture a hole from the valence-band top, which frees 4.61 eV. The atoms then move, by 1.7 amu^½ Å in mass-weighted distance, and give 1.05 eV to phonons, so the emission peaks at 3.56 eV. Of that relaxation, 0.37 eV is the correction for the cell's size, mostly for the ions' polarisation beyond it. The motion and its forces are only those within the cell. By the forces that set off that motion, the phonons' mean energy is 58 meV, and so the Huang–Rhys factor is 18. That makes the band 0.58 eV wide at half its height in the cold, and 0.65 eV at 300 K. The two states' parabolas cross 3.0 eV up, which is the classical barrier to capture without light. Any error in HSE06's gap passes into these energies. Stiff modes rule the phonons' mean energy, so the Huang–Rhys factor is a lower bound. This isn't the light of a transition within Tb's own d or f shells, which wasn't calculated. The hole is taken from its band's edge, though by this method it first traps itself in this crystal, by 0.61 eV, which would lower the zero-phonon line by as much. In our tests in GaN, this method's emission peaks were 0.15 to 0.9 eV too low.", "The 4f electrons of Tb are held in the core, so any band edge, level or trapping that they would bring is left out. At a charge of −1 the extra electrons spread widely from each of the search's usual starting structures that settled in PBEsol, whose conduction band lies too low. So four distorted starting structures were relaxed again at a k-point where that band lies 0.49 eV higher. None gave a settled structure with those electrons localised in the gap. A DX centre isn't ruled out.", "By this method an electron also traps itself in the perfect crystal, by 0.30 eV, so no more than the rest of its depth binds it to the defect.", "O₂ is taken as no richer than at 1000 K and 1 bar, and all else is at 0 K. With the Fermi level less than 4.02 eV above the valence-band top its energy is below zero, so it would form until it had pushed the Fermi level back.", "Only the nearest neighbours are listed, so longer bonds may be left out. HSE06 often makes so wide a gap too narrow, by a few tenths of an eV or, in the widest, by over 2 eV, so levels may lie further from one edge or both than is given, and one just inside the true gap may be missed. The edges' error also passes into the formation energies of charged states, and of those with a shallow or localised carrier.", "The remaining notes are on the crystal's structure and ground state.", "Another structure of this formula, one built by analogy in space group P4_2/ncm, lies 15 meV per atom below the crystal."]}, "run_times": {"this_property": ["Our DFT code, r²SCAN single point (14 atoms, 48 k-points): 11 s on 4 vCPUs (AMD EPYC).", "Our DFT code, HSE06 single point with band energies (14 atoms, 30 k-points, bands at 3 k-points): 43 s on 16 vCPUs (AMD EPYC).", "Our DFT code, r²SCAN single point with band energies (14 atoms, 135 k-points, bands at 4 k-points): 17 s on 4 vCPUs (AMD EPYC).", "Our DFT code, r²SCAN DFPT Γ-point phonons, permittivity and Born charges with their ground state (14 atoms, 48 k-points, further k-points of its own for the field's response): 21 s on 16 vCPUs (AMD EPYC).", "pydefect, finite-size charge corrections, 12 runs: 2 to 4 s each on 4 vCPUs (AMD EPYC), summing to 35 s.", "Its runs, timed or not, include those on the perfect crystal, and any on an element, but not those behind its hull of competing phases."]}}